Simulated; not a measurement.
{"formula": "Tl2GeAs2S6", "space_group": "P-3", "property": "spin–orbit splittings at the band edges", "method": {"name": "r²SCAN with spin–orbit coupling", "program": "dft", "known_error": "In our tests on 11 semiconductors with no atom heavier than tellurium, r²SCAN's split-off energies were typically 5% under the measured ones (in Carrier and Wei, arXiv:cond-mat/0403409), while its gaps are usually too narrow, and its spin splittings have had only one test against measurement (Sakano et al., arXiv:1205.3005)."}, "notes": ["The bands, and so the gap, were made self-consistent with spin–orbit coupling, with no atom moved.", "The crystal has an inversion, which with time reversal keeps every level twofold, so no band's spins are split.", "Coordinates of k are in the reciprocal axes of the conventional cell.", "The remaining notes are on the crystal's structure and ground state.", "Without spin–orbit coupling, a narrow gap in r²SCAN+rVV10 of a compound of Sb, Te, Hg or Tl can be too wide as well as too narrow."], "values": {"r²SCAN_gap_without_the_coupling_eV": 0.88, "r²SCAN_gap_with_the_coupling_eV": 0.86, "valence_top_at": "near k = (0.17, 0.04, 0.33)", "conduction_bottom_at": "A", "valence_spin_splitting_meV": 0, "valence_spin_splitting_coefficient_α_eV_Å": 0, "conduction_spin_splitting_meV": 0, "conduction_spin_splitting_coefficient_α_eV_Å": 0}, "structure": {"cell": {"a": 6.52, "c": 7.103}, "sites": [["Tl", "2d", "1/3", "2/3", 0.3893], ["Ge", "1a", 0, 0, 0], ["As", "2d", "1/3", "2/3", 0.9377], ["S", "6g", 0.1166, 0.325, 0.7803]], "relaxed_in": "r²SCAN+rVV10", "starting_structure": "a calculated one from the Alexandria database"}, "ground_state": {"method": "r²SCAN+rVV10", "program": "dft", "energy_above_hull_meV_per_atom": 33, "magnetic_order": "none"}, "notes_on_the_results": {"notes": ["Without the coupling, neither edge is a threefold level that lies clear of the other bands, so no split-off energy is given."]}, "run_times": {"this_property": ["r²SCAN single point, 2 runs (11 atoms): 10 s (4×4×4 k-mesh) and 12 s (144 k-points) on 4 vCPUs (Intel Xeon).", "r²SCAN single point with band energies (11 atoms, 5×5×5 k-mesh, bands at 91 k-points): 4 s on 16 vCPUs (AMD EPYC).", "r²SCAN single point with band energies, 3 runs (11 atoms, 5×5×5 k-mesh): from 13 s (bands at 21 k-points) to 27 s (bands at 42 k-points) on 4 vCPUs (Intel Xeon), summing to 66 s.", "r²SCAN+SOC single point with band energies (11 atoms, 4×4×4 k-mesh, with a search for the band edges over many further k-points): 8 s on 16 vCPUs (Intel Xeon).", "Together these used 9.1 vCPU-minutes."]}}